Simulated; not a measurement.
{"formula": "PbCuAsS3", "space_group": "Pmn2_1", "property": "the gap and the moments in a hybrid functional", "method": {"name": "a hybrid functional, starting from the crystal as relaxed in r²SCAN", "program": "dft", "settings": {"hybrid": "B3LYP"}, "run_in": "B3LYP", "as_run": ["The DFT code calculated the crystal as relaxed in r²SCAN, with no atom moved, in B3LYP, which has 20% exact exchange at every range, with parameters fitted to molecules."], "in_general": "Bands and any moments are made self-consistent in the hybrid from the ground state's magnetic order, with atoms held and without spin–orbit coupling. The less a crystal screens, the more exact exchange it needs. In our tests against 125 nonmagnetic solids' measured gaps, HSE06 was mostly nearer where PBE0 gave under 5 eV, which averaged 0.5 too wide. PBE0 was nearer above. Beyond 6.5 eV both fell short. The DFT code gives the levels and the moments, and our own scripts find the band edges among them.", "caveats": ["Spin–orbit coupling, which is left out, may narrow this gap. In our tests on 186 insulators with lead, pooled over methods from PBE and r²SCAN to hybrids and G₀W₀, it took 0.3 eV off the gap in the median, and up to 1.4."]}, "notes": ["The DFT code calculated the crystal as relaxed in r²SCAN, with no atom moved, in B3LYP, which has 20% exact exchange at every range, with parameters fitted to molecules."], "values": {"band_gap_by_B3LYP_in_eV": 2.09}, "structure": {"cell": {"a": 7.615, "b": 8.148, "c": 8.954}, "sites": [["Pb", "2a", 0, 0.0485, 0], ["Pb", "2a", 0, 0.419, 0.308], ["Cu", "4b", 0.239, 0.226, 0.7304], ["As", "2a", 0, -0.0002, 0.4667], ["As", "2a", 0, 0.5671, 0.8814], ["S", "2a", 0, 0.2472, 0.5828], ["S", "2a", 0, 0.7177, 0.1], ["S", "4b", 0.2249, 0.0467, 0.3039], ["S", "4b", 0.2279, 0.3953, 0.9373]], "relaxed_in": "r²SCAN", "starting_structure": "a measured one from the Crystallography Open Database"}, "notes_on_the_results": {"notes": ["Band gap (B3LYP): 2.09 eV, direct, at Γ. Spin–orbit coupling, which is left out, may narrow this gap. In our tests on 186 insulators with lead, pooled over methods from PBE and r²SCAN to hybrids and G₀W₀, it took 0.3 eV off the gap in the median, and up to 1.4. r²SCAN's own gap is 1.05 eV, and its least direct gap is 1.06 eV."]}, "run_times": {"this_calculation": ["B3LYP single point with band energies (24 atoms, 36 k-points, bands at 11 k-points): 13 min on 32 vCPUs (Intel Xeon)."]}}